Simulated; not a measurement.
{"formula": "Pr8C8Cl5", "space_group": "P2_1/c", "property": "orbital make-up of the electronic states", "method": {"name": "r²SCAN, with Löwdin's projections of the states", "program": "our DFT code", "known_error": "In our tests on 61 crystals, our DFT code and VASP agreed within 0.05 eV on a centre and 1 point on a share nine times in ten, but another choice of orbitals often changes a share by 10 to 60% of itself, and typically moves a centre by 0.1 eV, or by 0.3 for an early metal's d and 0.7 for a metal's p."}, "notes": ["Our DFT code projects the states on free atoms' orbitals, made orthogonal by Löwdin's method, and our own script averages over energy, so counts and shares are approximate.", "A shell's centre is the mean energy of the middle 80% of its filled states, over all its element's atoms, and its marks are the means around their 10% and 90% points. Its count includes its share of the bonds, so a formally empty shell has one too.", "Energies are from the Fermi level, and states are counted down to −17 eV. A shell may have gaps between its marks, so its centre is a mean and needn't be a level. Weight in a distant band can pull a mark far out, and the centre too.", "Densities of states are of both spins, and are converged to about 5%, except beside narrow peaks and in dips. Those at the Fermi level are averaged over about 0.1 eV, so beside a steep edge they take in its tail.", "The rest of the states lies in shells that aren't named, such as most elements' outer s, or in no orbital, as between the atoms. Most metals' empty p shells aren't projected on, so their neighbours' counts and shares take in part of that weight.", "The d shell of Pr is wide enough to take in part of the neighbours' states, so its weight in the filled states and at the Fermi level can be too high.", "The remaining notes are on the crystal's structure and ground state.", "Pr is calculated as trivalent, with its 4f electrons held in the core, so their moment and levels are left out. Its PAW file is pslibrary's, regenerated with an added f projector that was set by agreement with VASP."], "values": {"filled_shells": {"Pr 5d": {"electrons_per_atom": 1.9, "centre_eV": -3.39, "lower_mark_eV": -7.6, "upper_mark_eV": -0.4}, "C 2p": {"electrons_per_atom": 3.0, "centre_eV": -4.51, "lower_mark_eV": null, "upper_mark_eV": -1.8}, "Cl 3p": {"electrons_per_atom": 5.4, "centre_eV": -6.07, "lower_mark_eV": -6.8, "upper_mark_eV": -5.0}}, "states_at_the_fermi_level_per_eV_per_atom": 0.25, "mean_states_per_eV_per_atom_in_ranges_from_the_fermi_level": {"−1.5 to 0 eV": 0.27, "−0.3 to 0 eV": 0.28, "0 to 0.3 eV": 0.23, "0 to 1.5 eV": 0.3}, "shares_at_the_fermi_level_percent": {"Pr 5d": 64, "C 2p": 30, "Cl 3p": 2, "the rest": 4}, "states_at_the_fermi_level_per_eV_per_atom_of_its_element": {"Pr 5d": 0.42, "C 2p": 0.19, "Cl 3p": 0.023}}, "structure": {"cell": {"a": 7.679, "b": 16.983, "c": 6.877, "beta": 103.93}, "sites": [["Pr", "4e", 0.1946, 0.1727, 0.896], ["Pr", "4e", 0.2728, 0.0486, 0.3833], ["Pr", "4e", 0.3508, 0.571, 0.3755], ["Pr", "4e", 0.43, 0.6958, 0.8745], ["C", "4e", 0.3377, 0.2151, 0.284], ["C", "4e", 0.3991, 0.0848, 0.7796], ["C", "4e", 0.4472, 0.1606, 0.2349], ["C", "4e", 0.4793, 0.5392, 0.7768], ["Cl", "2a", 0, 0, 0], ["Cl", "4e", 0.0865, 0.5973, 0.9822], ["Cl", "4e", 0.1547, 0.7037, 0.4867]], "relaxed_in": "r²SCAN", "starting_structure": "a calculated one from the Materials Project"}, "ground_state": {"method": "r²SCAN", "program": "our DFT code", "energy_above_hull_meV_per_atom": 0, "magnetic_order_without_4f_moments": "none"}, "notes_on_the_results": {"notes": ["Part of C 2p lies far down, among the s bands, which pull its lower mark down to −9.4 eV, so that isn't given as a value.", "Within 1.5 eV of the Fermi level the density of states, per eV and atom and averaged over about 0.1 eV, is highest (0.37) at −0.30 eV. Within 1.5 eV of the Fermi level it is lowest (0.15) at −0.55 eV."]}, "run_times": {"this_property": ["Our DFT code, r²SCAN single point with density of states (42 atoms, 90 k-points, 360-point k-mesh for the density of states): 8.6 min on 16 vCPUs (AMD EPYC)."]}}